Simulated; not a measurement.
{"formula": "BaCuSb", "space_group": "I4_1md", "property": "Mössbauer parameters", "of": {"nucleus": "121Sb"}, "method": {"name": "r²SCAN+rVV10", "program": "dft", "known_error": "In our tests its isomer shifts missed 16 measured ones by 0.5 mm/s on average, and its quadrupole couplings missed 83 measured ones of various elements, three of them Sb's, by 10% in the median."}, "notes": ["The parameters are for atoms at rest. Velocities are for the γ ray of 37.13 keV. The coupling is eQVzz, for the ground level's tabulated quadrupole moment Q of −543 mb (Stone, IAEA, INDC(NDS)-0833, 2021).", "The isomer shift is against InSb, from the density at the nucleus by a straight line that is fitted to the measured shifts of 16 sites. In our tests that line put InSb itself at +0.47 mm/s, and not at zero. How well it ranks similar crystals hasn't been tested.", "Spin–orbit coupling is left out, which can move the gradients at and beside Sb. In our tests it moved some heavy elements' by next to nothing, and Bi's in Bi₂Se₃ by over half."], "caution": "The crystal's structure or ground state is in some doubt; see the notes after the results.", "structure": {"cell": {"a": 4.653, "c": 15.781}, "sites": [["Ba", "4a", 0, 0, 0], ["Cu", "4a", 0, 0, 0.4142], ["Sb", "4a", 0, 0, 0.582]], "relaxed_in": "r²SCAN+rVV10", "starting_structure": "a calculated one from the Alexandria database"}, "values": {"sites": {"Sb": {"isomer_shift_mm_per_s": 1.66, "quadrupole_coupling_mm_per_s": 7.09, "Vzz_1e21_V_per_m2": -16.2, "asymmetry": 0.1, "Vzz_axis": "at right angles to c"}}}, "ground_state": {"method": "r²SCAN+rVV10", "program": "dft", "energy_above_hull_meV_per_atom": 40, "magnetic_order": "none"}, "notes_on_the_results": {"notes": ["By Löwdin's projections, Sb's valence shell holds 1.53 s and 4.02 p electrons, of which the p orbital along the axis of Vzz holds 1.41 electrons, and the two across it 1.31 each on average. These counts move charge from anions to cations, so they compare only between sites with like neighbours, and to about 0.03 electron. In our tests an imbalance of under 0.2 electron followed the gradient poorly. In a few test crystals an s electron was worth about −19 mm/s of shift, and a p electron +1.", "The remaining notes are on the crystal's structure and ground state.", "The crystal lies 40 meV per atom above another structure of this formula, one from the Materials Project in space group P6_3/mmc.", "In r²SCAN+rVV10, a gap as narrow as this crystal's is often half the real one, or less."]}, "run_times": {"this_property": ["r²SCAN+rVV10 single point with electric field gradients (6 atoms, 243 k-points): 22 s on 4 vCPUs (Intel Xeon).", "r²SCAN+rVV10 single point (6 atoms, 243 k-points): 36 s on 4 vCPUs (Intel Xeon).", "Together these used 3.9 vCPU-minutes."]}}